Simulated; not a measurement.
{"formula": "CaGaP", "space_group": "Pnma", "property": "electric field gradients and quadrupole couplings", "method": {"name": "r²SCAN", "program": "dft", "known_error": "In our tests on 74 crystals, 83 quadrupole couplings of various elements lay typically 10% from the measured ones, and within 25% four times in five, though small ones can be far off."}, "notes": ["The gradients are for atoms at rest. Vzz is the tensor's principal value of largest size. A coupling is the size of eQVzz/h, for the isotope's tabulated quadrupole moment Q (Stone, IAEA, INDC(NDS)-0833, 2021)."], "caution": "Some of these results are doubtful; see the notes after them.", "values": {"sites": {"Ca": {"Vzz_1e21_V_per_m2": 1.66, "asymmetry": 0.16, "isotope": "43Ca", "quadrupole_coupling_size_MHz": 1.64, "highest_NQR_line_MHz": 0.35}, "Ga": {"Vzz_1e21_V_per_m2": 7.03, "asymmetry": 0.52, "Vzz_axis": "at 65° to its shortest bond (to P)", "isotope": "69Ga", "quadrupole_coupling_size_MHz": 29.1, "highest_NQR_line_MHz": 15.2}, "P": {"Vzz_1e21_V_per_m2": 7.2, "asymmetry": 0.35}}}, "structure": {"cell": {"a": 7.019, "b": 4.401, "c": 8.442}, "sites": [["Ca", "4c", 0.1274, 0.25, 0.1648], ["Ga", "4c", 0.4892, 0.25, 0.9257], ["P", "4c", 0.1574, 0.25, 0.8235]], "relaxed_in": "r²SCAN", "starting_structure": "a calculated one from the Alexandria database"}, "ground_state": {"method": "r²SCAN", "program": "dft", "energy_above_hull_meV_per_atom": 12, "magnetic_order": "none"}, "notes_on_the_results": {"notes": ["By Löwdin's projections, Ga's p orbital along the axis of Vzz holds 0.60 electrons, and the two across it 0.77 each on average. These counts move charge from anions to cations, so they compare only between sites with like neighbours, and to about 0.03 electron. In our tests an imbalance of under 0.2 electron followed the gradient poorly.", "At Ca and P, a coarser mesh of k-points may change the gradient by up to a quarter, or by 0.04 × 10²¹ V/m² where it is small."]}, "run_times": {"this_property": ["r²SCAN single point with electric field gradients (12 atoms, 756 k-points): 13 s on 16 vCPUs (AMD EPYC).", "r²SCAN single point with electric field gradients (12 atoms, 320 k-points): 27 s on 4 vCPUs (AMD EPYC).", "r²SCAN single point (12 atoms, 320 k-points): 38 s on 4 vCPUs (AMD EPYC).", "Together these used 7.8 vCPU-minutes."]}}